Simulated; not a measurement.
{"formula": "ScVO2Cl2", "space_group": "Pmm2", "property": "effective masses", "method": {"name": "r²SCAN+U+rVV10 without spin–orbit coupling or phonons, as the bare bands' conductivity masses, averaged over each edge's carriers at 300 K", "program": "The DFT code and BoltzTraP2 26.3.1"}, "notes": ["The layers lie in the ab plane.", "A carrier's mass is the harmonic mean over directions.", "The distance to the next band is the least at one k-point, among the states within 0.1 eV of the edge.", "The moments are held in their order, which a real crystal may have lost at 300 K. Another order, even of nearly the same energy, can halve or double a heavy mass.", "Values are capped at 50 mₑ. A heavier mass is only rough, and the interpolation's noise can make it far too light.", "These masses can depend strongly on the U, and with the same U two codes differed by a quarter in one of our tests. Real carriers in such a crystal may hop as small polarons, which are left out.", "The remaining notes are on the crystal's structure and ground state.", "In our tests on oxides, the gap in r²SCAN with a U missed measured ones by 0.5 eV on average, and was about as often too wide as too narrow.", "r²SCAN+U+rVV10 can choose the wrong magnetic order, or give one to a crystal that really has none."], "caution": "Some of these results are doubtful; see the notes after them.", "values": {"electron_mass_mₑ": 3.5, "electron_masses_by_direction_mₑ": {"along b": 2.2, "along a": 2.5, "along c": "over 50"}, "electron_mass_within_layers_mₑ": 2.3, "electron_density_of_states_mass_mₑ": 5.1, "effective_density_of_conduction_states_at_300_K_per_cm3": 2.9e+20, "distance_to_the_next_conduction_band_of_its_spin_eV": 0.92, "hole_mass_mₑ": 5.7, "hole_masses_by_direction_mₑ": {"along a": 2.5, "along b": 7.9, "along c": "over 50"}, "hole_mass_within_layers_mₑ": 3.9, "hole_density_of_states_mass_mₑ": 6.2, "effective_density_of_valence_states_at_300_K_per_cm3": 3.9e+20, "distance_to_the_next_valence_band_of_its_spin_eV": 0.37}, "structure": {"cell": {"a": 3.403, "b": 3.846, "c": 7.982}, "sites": [["Sc", "1a", 0, 0, 0], ["V", "1d", 0.5, 0.5, 0.2327], ["O", "1b", 0, 0.5, 0.0791], ["O", "1c", 0.5, 0, 0.162], ["Cl", "1b", 0, 0.5, 0.4426], ["Cl", "1c", 0.5, 0, 0.7718]], "relaxed_in": "r²SCAN+U+rVV10 (U = 1 eV on V)", "starting_structure": "a calculated one from the Open Quantum Materials Database"}, "ground_state": {"method": "r²SCAN+U+rVV10", "program": "dft", "energy_above_hull_meV_per_atom": 28, "magnetic_order": "antiferromagnetic"}, "notes_on_the_results": {"notes": ["Electrons: 2.17 mₑ along b, 2.52 along a and 49000 along c, with a harmonic mean of 3.50. Within the layers the mass runs from 2.17 mₑ along b to 2.52 along a, with a harmonic mean of 2.33. Their density-of-states mass, with all bands and valleys, is 5.10 mₑ. At the edge's own wavevector, the next band of its spin lies 0.94 eV higher. Among the states within 0.1 eV of the edge, that vertical distance falls to about 0.92 eV.", "Holes: 2.55 mₑ along a, 7.91 along b and 270 along c, with a harmonic mean of 5.75. Within the layers the mass runs from 2.55 mₑ along a to 7.91 along b, with a harmonic mean of 3.86. Their density-of-states mass, with all bands and valleys, is 6.20 mₑ. At the edge's own wavevector, the next band of its spin lies 0.54 eV lower. Among the states within 0.1 eV of the edge, that vertical distance falls to about 0.37 eV.", "The gap of these bands, 1.33 eV, is well under HSE06's, 2.84, but HSE06 can overstate the gaps of such compounds, so either may be the nearer.", "The magnetic cell is twice as large as the crystal's primitive cell. That folds the bands, so the next band can be the same one, brought from another wavevector."], "on_the_method": {"known_error": "We have no test on magnets or on bands as narrow as its electrons' and holes', whose masses depend strongly on the functional and the U, and whose real carriers often hop as small polarons."}}, "run_times": {"this_property": ["r²SCAN+U+rVV10 single point with band energies, 6 runs (12 atoms, 240 k-points, spin-polarised): from 11 s (bands at 1 k-point) to 64 s (bands at 320 k-points) on 16 vCPUs, summing to 3.5 min.", "BoltzTraP2, band interpolation and Boltzmann transport (12 atoms, 6 bands, 226 irreducible k-points): 4 s on 4 vCPUs (AMD EPYC).", "Together these used 56 vCPU-minutes."]}}